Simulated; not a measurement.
{"formula": "MnThI6", "space_group": "P-31m", "property": "band gap", "method": {"name": "HSE06, without phonons or spin–orbit coupling, but for the values that name the coupling", "program": "dft", "known_error": "We have no test on such magnets, and in our tests on 44 magnetic insulators of 3d metals HSE06 missed the measured gap by 0.7 eV on average."}, "notes": ["Whether the gap is direct is judged in the zone of the magnetic cell, which is twice as large as the crystal's primitive cell and folds its bands.", "Excitations within a partly filled d shell can absorb light far below this gap.", "That is with the moments along c, and is only an estimate, since a magnet's band edges may be other states in the two methods.", "The remaining notes are on the crystal's structure and ground state.", "r²SCAN+U+rVV10 can choose the wrong magnetic order, or give one to a crystal that really has none."], "values": {"band_gap_eV": 2.96, "gap_type": "direct", "least_direct_gap_eV": 2.96, "band_gap_with_spin_orbit_eV": 2.87, "sizes_of_the_largest_moments_within_atomic_spheres_μB": {"Mn": 4.62}}, "structure": {"cell": {"a": 7.32, "c": 7.281}, "sites": [["Mn", "1a", 0, 0, 0], ["Th", "1b", 0, 0, 0.5], ["I", "6k", 0.3262, 0, 0.2352]], "relaxed_in": "r²SCAN+U+rVV10 (U = 1.7 eV on Mn)", "starting_structure": "a calculated one from the Alexandria database"}, "ground_state": {"method": "r²SCAN+U+rVV10", "program": "dft", "energy_above_hull_meV_per_atom": 42, "band_gap_eV": 2.47, "band_gap_with_spin_orbit_eV": 2.38, "magnetic_order": "antiferromagnetic"}, "notes_on_the_results": {"notes": ["The gap with spin–orbit coupling is HSE06's, less the 0.09 eV that the coupling takes from the gap in r²SCAN+U+rVV10 on this structure.", "The remaining notes are on the crystal's structure and ground state.", "The spins lie 7.3 Å or more apart and hardly couple, so they would be paramagnetic at all but the lowest temperatures."]}, "run_times": {"this_property": ["HSE06 single point with band energies (16 atoms, 12 k-points, bands at 5 k-points, spin-polarised): 95 s on 32 vCPUs (Intel Xeon).", "PBEsol+U single point (16 atoms, 4 k-points, spin-polarised): 17 s on 4 vCPUs (Intel Xeon).", "HSE06 single point (16 atoms, 12 k-points, spin-polarised): 32 s on 32 vCPUs (Intel Xeon).", "Together these used 69 vCPU-minutes."]}}